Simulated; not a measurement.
{"formula": "MgZr2Pt9", "space_group": "P4/mmm", "property": "plasma frequency and Fermi velocity", "method": {"name": "r²SCAN", "program": "The DFT code and BoltzTraP2 26.3.1", "known_error": "In our tests on 28 metals, its plasma frequencies missed the measured ones by 13% in the median and were mostly too high, most of all in the magnets Fe and FeSn, at 1.7 and 2.6 times the measured."}, "notes": ["BoltzTraP2 interpolated the bands from 1734 irreducible k-points. The sums over the Fermi surface are at 300 K, without spin–orbit coupling. The plasma frequency is Drude's, unscreened. All electrons are taken to have one mean free path λ, which isn't calculated. Correlations that make electrons heavier are left out."], "values": {"plasma_frequency_eV": 3.72, "rms_fermi_velocity_1e5_m_per_s": 4.0, "resistivity_times_mean_free_path_1e-16_ohm_m2": 16.7, "lowest_plasma_frequency_eV": 3.49, "highest_plasma_frequency_eV": 3.82, "resistivity_times_mean_free_path_along_best_axis_1e-16_ohm_m2": 15.5, "resistivity_times_mean_free_path_along_worst_axis_1e-16_ohm_m2": 19.6}, "structure": {"cell": {"a": 3.997, "c": 11.932}, "sites": [["Mg", "1a", 0, 0, 0], ["Zr", "2g", 0, 0, 0.327], ["Pt", "1c", 0.5, 0.5, 0], ["Pt", "2e", 0, 0.5, 0.5], ["Pt", "2h", 0.5, 0.5, 0.3322], ["Pt", "4i", 0, 0.5, 0.1639]], "relaxed_in": "r²SCAN", "starting_structure": "a calculated one from the Alexandria database"}, "ground_state": {"method": "r²SCAN", "program": "dft", "energy_above_hull_meV_per_atom": 0, "magnetic_order": "none"}, "notes_on_the_results": {"notes": ["The plasma frequency is 3.82 eV in the ab plane and 3.49 along c, with a root mean square of 3.72. On their own k-mesh, these sums have 0.52 states per eV and atom at the Fermi level.", "The resistivity times λ is 15.5 × 10⁻¹⁶ Ω m² in the ab plane and 19.6 along c, with a harmonic mean of 16.7."]}, "run_times": {"this_property": ["r²SCAN single point with band energies (12 atoms, 256 k-points, bands at 50 k-points): 19 s on 4 vCPUs (AMD EPYC).", "r²SCAN single point with band energies, 9 runs (12 atoms, 256 k-points): from 11 s (bands at 126 k-points) to 29 s (bands at 702 k-points) on 16 vCPUs (AMD EPYC), summing to 3.4 min.", "BoltzTraP2, band interpolation and Boltzmann transport, 5 runs (12 atoms, 10 bands): from 5 s (50 irreducible k-points) to 30 s (1,734 irreducible k-points) on 4 vCPUs (AMD EPYC), summing to 57 s.", "Together these used 60 vCPU-minutes."]}}